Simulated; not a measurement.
{"material": "amorphous SiO₂/largely crystalline HfO₂ with an oxide layer of 75% Li and 25% Al", "family": "dipole layers between amorphous silica and largely crystalline hafnia", "design": {"dopant": "Al", "codopant": "Li", "share": 75}, "added_cations_1e14_per_cm2": {"Al": 1.81, "Li": 5.44}, "method": "Learned potentials made this structure. NEP89 quenched the two films, and PET-MAD relaxed them, and then, with every mass set to 25 u, melted the middle of the stack at 5000 K, held it at 3200 K for 4.5 ps, cooled it to 1400 K in 9 ps and then to 100 K, and relaxed it. r²SCAN at 500 eV (PAW, Γ point, dipole correction) then relaxed it for up to 12 steps, towards 0.12 eV/Å. Atoms tagged 0 stayed where the potentials put them, and those tagged 2 moved as one body. The undoped stacks' and crystalline oxides' values were calculated beforehand in the DFT code, with the same PAW files. A threshold shift is the vacuum step of a blank, which is the same stack with a layer of HfO₂, less this stack's.", "check_against_measurements": "This method missed its check: for six elements, differences between mean shifts were 0.32 V off, where 0.25 was allowed and predicting no change gives 0.44. That supports a large change's direction, and not its size. The other quantities are unchecked. Measured with Al alone, in other stacks: +40 mV for each 10¹⁴/cm² (Suarez-Segovia et al., IEEE Electron Device Letters), and +0.12 V for 0.56 nm of its oxide (Zheng et al., IEEE Transactions on Electron Devices, 2022). No measured shift was compared for Li.", "limits": "There is no silicon channel, gate metal or fixed charge, and the layer was put at the interface by hand. The potentials have no explicit long-range electrostatics. PET-MAD's energies favour large dipoles more than r²SCAN's do, so it probably exaggerates differences between layers. The slab's free faces can set its gap. The melt's height is fixed by an assumed volume for each oxide, which the added thickness mostly repeats.", "note": "This is one small glass. Its step scatters from glass to glass by 0.6 to 1.2 V, depending on the layer, so only the mean of many is a prediction. A state's shares are as the DFT code divides it among the atoms, and another division would give other shares.", "zero_of_the_shifts": "The blank only adds HfO₂ to HfO₂, which should shift nothing, yet its vacuum step lies 0.26 ± 0.05 V from that of the stack with no layer, for an unknown cause. So the zero of these shifts is unsure by about that much, and those from the blank were mostly more negative than the measured ones.", "threshold_shift_of_all_cells_V": {"mean": -0.633, "standard_error": 0.081, "cells": 126, "mean_from_the_stack_with_no_layer": -0.372}, "r2SCAN": {"vacuum_step_hafnia_less_silica_eV": -1.316, "slab_gap_eV": 4.072, "highest_filled_state_shares": {"O": 0.92, "Si": 0.05, "Hf": 0.0, "Al": 0.0, "Li": 0.03}, "lowest_empty_state_shares": {"O": 0.4, "Si": 0.0, "Hf": 0.6, "Al": 0.0, "Li": 0.0}, "threshold_shift_V": -0.05, "largest_force_left_eV_per_angstrom": 0.52, "dopants": {"Al": {"effective_coordination_number": 4.46, "oxygen_bond_angstrom": 1.813, "share_of_its_oxygens_on_Si": 0.14, "share_of_its_oxygens_on_Hf": 0.86}, "Li": {"effective_coordination_number": 2.91, "oxygen_bond_angstrom": 1.969, "share_of_its_oxygens_on_Si": 0.62, "share_of_its_oxygens_on_Hf": 0.56}}, "Si_O_Si_bridges": 43, "oxygens_on_one_Si": 10, "O_O_bonds": 0}, "structure_from_the_learned_potentials": {"cell_angstrom": [10.5, 10.5, 28.0], "elements": "O O O O O Si Si O Si Si Si Si O O O O O O Si O O O Si O Si Si O Si Si O O O O O O Si O O O O Si O O O O Si Si Si O O O Si Si Si O O O O O O O Si O O O Si O O Si Si O O Hf O O O Hf Hf O O O O Hf O O Hf O O Hf O Hf O O O Hf O O O O O Hf Hf O O O O O O O Hf O O O O O O O Hf Hf Hf Hf O O O O O Hf O O Hf Hf O O Hf Hf O O Hf Hf O Hf Hf O O Al O Li O Li Li Li Li O Li O Al O O", "tags": "00011101110100101100001110110011101000110001010010101100001001111000111112211211212111211122221112222112222221121112112221112222221211211211122111111111111111", "positions_angstrom": [[0.65, 7.372, 8.748], [7.923, 1.244, 8.977], [8.606, 9.774, 5.964], [3.2, 4.153, 12.722], [2.196, 0.482, 11.743], [7.619, 6.848, 10.195], [7.054, 9.508, 6.406], [6.298, 7.795, 10.67], [8.048, 2.853, 9.339], [5.08, 6.923, 11.417], [3.577, 5.791, 7.339], [2.168, 0.644, 13.387], [9.646, 9.429, 8.271], [1.666, 3.479, 5.412], [8.887, 7.92, 10.266], [0.365, 2.667, 7.51], [0.789, 3.318, 11.982], [3.625, 7.52, 10.783], [6.63, 6.561, 7.142], [2.725, 1.775, 7.033], [2.504, 6.864, 6.739], [7.392, 6.573, 8.586], [4.102, 2.992, 13.311], [10.328, 1.094, 10.966], [7.933, 1.266, 13.341], [6.426, 0.661, 8.714], [5.57, 0.592, 10.082], [9.956, 2.557, 11.525], [10.016, 9.482, 6.703], [9.395, 3.806, 5.639], [9.295, 3.284, 10.248], [7.752, 5.703, 11.247], [2.931, 9.865, 14.118], [0.58, 0.2, 6.52], [6.972, 0.88, 12.064], [1.262, 1.297, 7.523], [8.175, 3.65, 7.952], [7.003, 2.709, 5.712], [6.703, 2.99, 10.287], [4.703, 5.439, 10.715], [0.353, 3.848, 6.363], [1.536, 0.612, 8.952], [5.041, 6.431, 7.43], [4.849, 2.356, 12.035], [3.737, 4.37, 6.593], [2.012, 8.76, 14.918], [5.783, 1.675, 6.022], [3.136, 2.977, 6.028], [8.927, 2.418, 12.768], [4.432, 2.27, 5.295], [3.165, 1.82, 13.912], [7.929, 3.869, 6.365], [3.206, 5.989, 10.273], [1.124, 0.248, 10.519], [6.676, 9.743, 7.979], [6.801, 7.912, 6.237], [5.627, 1.62, 7.656], [6.175, 0.134, 5.58], [5.385, 6.798, 12.961], [0.434, 5.36, 6.98], [0.163, 8.031, 6.286], [10.179, 8.455, 9.46], [0.64, 9.212, 10.516], [9.211, 0.831, 16.676], [0.606, 8.578, 14.146], [0.928, 6.899, 7.193], [2.892, 5.455, 8.77], [7.207, 5.324, 6.255], [5.998, 1.796, 11.121], [1.714, 4.584, 12.341], [1.857, 5.564, 11.08], [1.17, 5.311, 13.658], [10.276, 2.476, 17.186], [1.556, 0.082, 20.692], [10.301, 8.188, 22.703], [10.196, 6.45, 19.053], [8.466, 10.464, 18.548], [3.304, 1.499, 21.176], [1.451, 9.324, 16.404], [10.265, 1.31, 19.037], [6.805, 0.129, 22.647], [8.182, 3.69, 17.171], [10.302, 6.748, 21.179], [4.844, 9.209, 16.769], [5.24, 3.778, 17.284], [8.604, 5.076, 18.678], [5.052, 7.862, 20.889], [1.586, 1.548, 17.125], [1.503, 10.45, 18.517], [4.811, 1.304, 16.822], [5.053, 9.335, 22.278], [8.564, 5.334, 20.693], [3.303, 0.13, 22.649], [8.55, 7.86, 20.891], [3.402, 2.627, 17.433], [3.176, 9.325, 18.663], [0.746, 0.829, 14.084], [6.799, 8.188, 22.705], [5.053, 2.614, 20.885], [6.804, 5.378, 22.648], [5.053, 4.085, 22.276], [1.632, 5.23, 18.579], [9.003, 8.731, 16.155], [10.306, 5.379, 22.653], [3.303, 5.38, 22.65], [3.304, 8.19, 22.703], [8.564, 0.082, 20.693], [1.555, 5.332, 20.694], [10.305, 0.128, 22.65], [10.179, 7.583, 17.245], [10.153, 3.684, 15.54], [8.553, 2.611, 20.89], [3.37, 6.558, 19.054], [10.304, 9.243, 18.539], [2.995, 7.533, 15.228], [1.552, 7.86, 20.892], [8.492, 6.292, 17.126], [3.455, 7.82, 17.278], [3.302, 6.75, 21.178], [6.801, 6.749, 21.179], [1.553, 9.335, 22.278], [3.26, 4.022, 18.889], [6.804, 5.999, 19.093], [10.456, 4.007, 18.508], [5.058, 0.086, 20.692], [10.305, 2.938, 22.7], [8.554, 9.334, 22.278], [6.801, 2.939, 22.702], [1.556, 2.611, 20.889], [1.556, 4.084, 22.278], [9.912, 10.091, 15.07], [3.305, 2.938, 22.702], [6.926, 9.257, 18.381], [4.974, 5.296, 18.568], [6.802, 1.501, 21.177], [2.069, 4.24, 16.612], [8.59, 10.339, 13.664], [8.556, 4.084, 22.277], [5.15, 10.459, 18.372], [6.871, 1.217, 18.999], [6.518, 3.302, 15.744], [10.304, 1.498, 21.176], [5.054, 5.335, 20.691], [4.985, 6.552, 17.018], [0.99, 4.853, 15.339], [1.574, 6.826, 17.365], [0.076, 6.872, 13.761], [10.302, 6.172, 15.554], [6.96, 5.509, 12.945], [6.98, 9.473, 11.322], [4.498, 10.498, 15.443], [4.553, 6.651, 14.564], [4.988, 3.583, 14.488], [6.61, 7.762, 17.227], [7.124, 1.774, 14.623], [8.882, 5.039, 15.814], [7.464, 4.796, 14.835], [3.346, 1.326, 19.014]]}, "structure_after_r2SCAN": {"cell_angstrom": [10.5, 10.5, 28.0], "elements": "O O O O O Si Si O Si Si Si Si O O O O O O Si O O O Si O Si Si O Si Si O O O O O O Si O O O O Si O O O O Si Si Si O O O Si Si Si O O O O O O O Si O O O Si O O Si Si O O Hf O O O Hf Hf O O O O Hf O O Hf O O Hf O Hf O O O Hf O O O O O Hf Hf O O O O O O O Hf O O O O O O O Hf Hf Hf Hf O O O O O Hf O O Hf Hf O O Hf Hf O O Hf Hf O Hf Hf O O Al O Li O Li Li Li Li O Li O Al O O", "tags": "00011101110100101100001110110011101000110001010010101100001001111000111112211211212111211122221112222112222221121112112221112222221211211211122111111111111111", "positions_angstrom": [[0.65, 7.372, 8.748], [7.923, 1.244, 8.977], [8.606, 9.774, 5.964], [3.365, 3.654, 12.094], [2.243, 0.499, 11.711], [7.66, 6.844, 10.17], [7.054, 9.508, 6.406], [6.394, 7.79, 10.702], [8.008, 2.86, 9.35], [5.148, 6.934, 11.379], [3.577, 5.791, 7.339], [2.201, 0.598, 13.349], [9.646, 9.429, 8.271], [1.666, 3.479, 5.412], [8.929, 7.936, 10.29], [0.365, 2.667, 7.51], [0.732, 3.385, 11.986], [3.673, 7.526, 10.785], [6.63, 6.561, 7.142], [2.725, 1.775, 7.033], [2.504, 6.864, 6.739], [7.392, 6.573, 8.586], [4.167, 2.821, 13.19], [10.375, 1.1, 10.934], [8.009, 1.018, 13.137], [6.426, 0.661, 8.714], [5.473, 0.605, 10.004], [9.963, 2.536, 11.519], [10.016, 9.482, 6.703], [9.395, 3.806, 5.639], [9.25, 3.27, 10.276], [7.885, 5.679, 11.177], [3.021, 9.804, 13.985], [0.58, 0.2, 6.52], [7.245, 0.689, 11.743], [1.262, 1.297, 7.523], [8.175, 3.65, 7.952], [7.003, 2.709, 5.712], [6.667, 2.944, 10.336], [4.791, 5.479, 10.605], [0.353, 3.848, 6.363], [1.536, 0.612, 8.952], [5.041, 6.431, 7.43], [5.116, 1.876, 12.316], [3.737, 4.37, 6.593], [2.148, 8.517, 14.546], [5.783, 1.675, 6.022], [3.136, 2.977, 6.028], [9.0, 2.259, 12.798], [4.432, 2.27, 5.295], [3.092, 1.836, 13.915], [7.929, 3.869, 6.365], [3.274, 6.003, 10.25], [1.167, 0.252, 10.506], [6.676, 9.743, 7.979], [6.801, 7.912, 6.237], [5.627, 1.62, 7.656], [6.175, 0.134, 5.58], [5.451, 6.678, 12.9], [0.434, 5.36, 6.98], [0.163, 8.031, 6.286], [10.207, 8.475, 9.456], [0.667, 9.221, 10.513], [9.352, 0.511, 16.274], [0.781, 8.374, 13.699], [0.928, 6.899, 7.193], [2.892, 5.455, 8.77], [7.207, 5.324, 6.255], [6.074, 1.628, 11.095], [1.959, 4.389, 12.226], [1.969, 5.552, 11.116], [1.857, 5.051, 13.671], [10.533, 2.123, 16.738], [1.662, -0.394, 20.292], [10.407, 7.711, 22.302], [10.382, 6.015, 18.629], [8.602, 10.039, 18.112], [3.41, 1.022, 20.775], [1.471, 8.814, 16.079], [10.381, 0.856, 18.627], [6.911, -0.348, 22.247], [8.237, 3.296, 16.776], [10.408, 6.271, 20.778], [5.03, 8.685, 16.421], [5.371, 3.295, 17.008], [8.714, 4.632, 18.248], [5.158, 7.385, 20.488], [1.737, 1.027, 16.766], [1.596, 9.996, 18.164], [4.922, 0.811, 16.472], [5.159, 8.858, 21.877], [8.67, 4.857, 20.292], [3.409, -0.347, 22.248], [8.656, 7.383, 20.49], [3.527, 2.133, 17.1], [3.261, 8.835, 18.232], [0.752, 0.664, 14.024], [6.905, 7.711, 22.305], [5.159, 2.136, 20.485], [6.91, 4.901, 22.247], [5.159, 3.608, 21.876], [1.753, 4.692, 18.226], [9.07, 8.415, 15.903], [10.412, 4.902, 22.252], [3.409, 4.903, 22.25], [3.41, 7.713, 22.303], [8.67, -0.395, 20.292], [1.661, 4.855, 20.293], [10.411, -0.349, 22.25], [10.314, 7.174, 16.841], [10.352, 3.566, 15.279], [8.66, 2.134, 20.49], [3.374, 6.11, 18.611], [10.423, 8.774, 18.18], [3.161, 7.315, 14.787], [1.658, 7.384, 20.492], [8.692, 5.88, 16.72], [3.543, 7.376, 16.839], [3.408, 6.273, 20.777], [6.907, 6.272, 20.778], [1.66, 8.858, 21.878], [3.393, 3.546, 18.588], [6.91, 5.556, 18.663], [10.537, 3.525, 18.195], [5.164, -0.391, 20.292], [10.411, 2.461, 22.299], [8.66, 8.857, 21.877], [6.908, 2.462, 22.301], [1.662, 2.134, 20.488], [1.662, 3.607, 21.877], [9.99, 9.716, 14.757], [3.412, 2.462, 22.302], [7.066, 8.802, 18.018], [5.062, 4.856, 18.182], [6.908, 1.024, 20.776], [2.122, 3.611, 16.384], [8.647, 10.036, 13.362], [8.663, 3.607, 21.877], [5.287, 9.994, 18.014], [6.991, 0.762, 18.6], [6.619, 3.044, 15.42], [10.411, 1.02, 20.776], [5.16, 4.858, 20.291], [5.002, 6.035, 16.57], [1.216, 4.809, 15.268], [1.65, 6.047, 16.612], [0.508, 6.586, 13.287], [10.306, 6.008, 14.908], [6.994, 5.371, 12.762], [7.764, 9.169, 11.656], [4.776, 10.027, 15.09], [4.555, 6.017, 14.354], [4.969, 3.629, 14.3], [6.642, 7.508, 16.692], [7.076, 1.419, 14.377], [9.028, 4.789, 15.294], [7.547, 4.492, 14.454], [3.464, 0.826, 18.652]]}, "run_times": ["melt and quench of 2 cells with the learned potential PET-MAD, 64 runs (158 atoms): 1,994 to 8,509 s each on 4 vCPUs (AMD EPYC, Intel Xeon).", "r²SCAN relaxation, 126 runs (158 atoms): 89 to 1,089 s each on 16 vCPUs (AMD EPYC, Intel Xeon).", "HSE06 single point, 4 runs (158 atoms): 384 to 628 s each on 16 vCPUs (AMD EPYC, Intel Xeon)."]}